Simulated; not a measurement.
{"formula": "La2(CN2)3", "space_group": "C2/m", "property": "elastic stiffness", "method": {"name": "r²SCAN, from the stresses under strains of about 1% with the atoms relaxed, at 0 K", "program": "dft", "known_error": "In our tests of r²SCAN on semiconductors and insulators without moments, the bulk modulus was typically 6% from the measured one (167 crystals), and the shear modulus 4%, mostly too high (57)."}, "notes": ["The constants are the independent ones, in Voigt's notation, with x along a and y in the plane of a and b.", "The first three moduli are a polycrystal's, as Hill's means of Reuss's and Voigt's bounds, and they give the sound speeds and the Debye temperature. The hydrostatic bulk modulus is a single crystal's, in the limit of zero pressure. The minimum conductivity is Cahill's estimate of what vibrations alone would carry in the same solid fully disordered, at high temperature, and isn't the crystal's.", "An elastically stable crystal can still have unstable vibrations.", "The remaining notes are on the crystal's structure and ground state.", "The gap in r²SCAN is typically 20 to 30% too narrow, by our tests."], "caution": "Some of these results are doubtful; see the notes after them.", "structure": {"cell": {"a": 15.159, "b": 4.085, "c": 5.368, "beta": 96.68}, "sites": [["La", "4i", 0.1352, 0, 0.5746], ["C", "2a", 0, 0, 0], ["C", "4i", 0.328, 0, 0.9052], ["N", "4i", 0.0103, 0, 0.2297], ["N", "4i", 0.3114, 0, 0.6735], ["N", "4i", 0.3415, 0, 0.1324]], "relaxed_in": "r²SCAN", "starting_structure": "a calculated one, made by putting other elements into a structure from the Materials Project or the Crystallography Open Database and relaxing it with the learned potential PET-OMat"}, "values": {"bulk_modulus_GPa": 89.1, "shear_modulus_GPa": 29.5, "young_modulus_GPa": 79.8, "poisson_ratio": 0.35, "elastically_stable": true, "elastic_constants_GPa": {"C11": 123, "C12": 50.1, "C13": 65.8, "C22": 112, "C23": 67.8, "C33": 283, "C44": 16.8, "C55": 19.2, "C66": 24.1, "C15": 9.5, "C25": 4.5, "C35": 4.7, "C46": -0.3}, "density_g_per_cm3": 4.0, "hydrostatic_bulk_modulus_GPa": 79.9, "bulk_modulus_bounds_GPa": [79.9, 98.3], "shear_modulus_bounds_GPa": [24.9, 34.2], "universal_anisotropy_index": 2.1, "bulk_over_shear_modulus": 3.01, "young_moduli_along_x_y_z_GPa": [92.1, 84.5, 229], "linear_compressibilities_along_x_y_z_per_TPa": [5.54, 6.12, 0.85], "longitudinal_sound_speed_km_per_s": 5.67, "transverse_sound_speed_km_per_s": 2.72, "mean_sound_speed_km_per_s": 3.06, "debye_temperature_K": 369, "minimum_lattice_thermal_conductivity_W_per_m_K": 1.0}, "ground_state": {"method": "r²SCAN", "program": "dft", "energy_above_hull_meV_per_atom": 0, "magnetic_order": "none"}, "notes_on_the_results": {"notes": ["The crystal is so anisotropic that its polycrystal's shear modulus, and what follows from that, is only a rough guide.", "The remaining notes are on the crystal's structure and ground state.", "Learned potentials relaxed some other structures of this formula and put them higher, and DFT didn't calculate them, so one may still be lower."]}, "run_times": {"this_property": ["r²SCAN relaxation in a fixed cell for the elastic constants, 9 runs (11 atoms, 120 k-points): from 5 s (1 step) to 14 s (5 steps) on 16 vCPUs (AMD EPYC), summing to 99 s."]}}